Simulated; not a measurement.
{"formula": "C12H8N2O6S", "space_group": "Pmn2_1", "property": "effective masses", "method": {"name": "r²SCAN+rVV10 without spin–orbit coupling or phonons, as the bare bands' conductivity masses, averaged over each edge's carriers at 300 K", "program": "The DFT code and BoltzTraP2 26.3.1"}, "notes": ["A carrier's mass is the harmonic mean over directions.", "The distance to the next band is the least at one k-point, among the states within 0.1 eV of the edge.", "Values are capped at 50 mₑ. A heavier mass is only rough, and the interpolation's noise can make it far too light.", "Coordinates of k are in the reciprocal axes of the conventional cell.", "The remaining notes are on the crystal's structure and ground state.", "In a crystal of molecules, the gap in r²SCAN+rVV10 was typically 35 to 45% narrower than by G₀W₀ in our tests."], "caution": "Some of these results are doubtful; see the notes after them.", "structure": {"cell": {"a": 19.771, "b": 5.859, "c": 5.19}, "sites": [["C", "4b", 0.071, 0.21, 0], ["C", "4b", 0.0959, 0.4245, 0.0667], ["C", "4b", 0.0993, 0.0822, 0.8029], ["C", "4b", 0.1504, 0.5137, 0.9309], ["C", "4b", 0.1534, 0.177, 0.6713], ["C", "4b", 0.1793, 0.3911, 0.7307], ["H", "4b", 0.0729, 0.5209, 0.2217], ["H", "4b", 0.0796, 0.9166, 0.7502], ["H", "4b", 0.1705, 0.679, -0.0171], ["H", "4b", 0.2212, 0.4601, 0.622], ["O", "2a", 0, 0.2035, 0.4199], ["O", "2a", 0, 0.8555, 0.1385], ["O", "4b", 0.1606, 0.8571, 0.4137], ["O", "4b", 0.2264, 0.1419, 0.3269], ["N", "4b", 0.1824, 0.0493, 0.4564], ["S", "2a", 0, 0.1005, 0.1673]], "relaxed_in": "r²SCAN+rVV10", "starting_structure": "a measured one from the Crystallography Open Database"}, "values": {"electron_mass_mₑ": 4.2, "electron_masses_by_direction_mₑ": {"along c": 2.3, "along b": 3.8, "along a": "over 50"}, "electron_density_of_states_mass_mₑ": 5.1, "effective_density_of_conduction_states_at_300_K_per_cm3": 2.9e+20, "conduction_bottom_at": "zone-boundary point k = (0, 0.5, 0.5)", "distance_to_the_next_conduction_band_eV": 0.0, "hole_mass_mₑ": 16, "hole_masses_by_direction_mₑ": {"along c": 9.2, "along b": 14, "along a": "over 50"}, "hole_density_of_states_mass_mₑ": 15, "effective_density_of_valence_states_at_300_K_per_cm3": 1.4e+21, "valence_top_at": "near k = (0.17, 0.39, 0.33)", "distance_to_the_next_valence_band_eV": 0.0}, "ground_state": {"method": "r²SCAN+rVV10", "program": "dft", "energy_above_hull_meV_per_atom": 472, "magnetic_order": "none"}, "notes_on_the_results": {"notes": ["Electrons, whose edge lies at the zone-boundary point k = (0, 0.5, 0.5): 2.30 mₑ along c, 3.78 along b and 110 along a, with a harmonic mean of 4.24. Their density-of-states mass, with all bands and valleys, is 5.13 mₑ. Two bands meet at the edge, to within 5 meV.", "Holes, whose edge lies at a point near k = (0.17, 0.39, 0.33): 9.20 mₑ along c, 14.5 along b and 170 along a, with a harmonic mean of 16.3. Their density-of-states mass, with all bands and valleys, is 14.9 mₑ. At the edge's own wavevector, the next band lies 0.03 eV lower. Among the states within 0.1 eV of the edge, that vertical distance falls to zero.", "HSE06 puts the valence top near k = (0, 0.5, 0.25), so the holes' masses may differ from these.", "The remaining notes are on the crystal's structure and ground state.", "Its volume ends 7% smaller than in the measured structure from which it began. The calculation leaves out thermal and zero-point expansion."], "on_the_method": {"known_error": "We have no test on crystals of molecules or on bands as narrow as its electrons' and holes', whose masses depend strongly on the functional, and whose real carriers often hop as small polarons."}}, "run_times": {"this_property": ["r²SCAN+rVV10 single point with band energies, 5 runs (58 atoms, 16 k-points): from 6 s (bands at 1 k-point) to 1.7 min (bands at 320 k-points) on 16 vCPUs, summing to 4.5 min.", "BoltzTraP2, band interpolation and Boltzmann transport (58 atoms, 14 bands, 126 irreducible k-points): 8 s on 4 vCPUs (AMD EPYC).", "Together these used 73 vCPU-minutes."]}}